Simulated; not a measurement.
{"formula": "Zr2SiAsTe2", "space_group": "P-4m2", "property": "one free layer's structure and bands, and the energy to peel it off the crystal", "method": {"name": "r²SCAN+rVV10", "program": "dft", "known_error": "In our tests its exfoliation energies lay within the wide scatter of measurements for three crystals and 35% under the one measurement for a fourth, and of gapless layers only graphene has been compared, whose work function it put 0.3 eV too low."}, "notes": ["The layer's values leave out spin–orbit coupling.", "The shortest contact between the crystal's layers is Te–Te.", "The layer was relaxed with about 14 Å of vacuum between its images, keeping its symmetry, and wasn't tested for distortions or unstable vibrations. Its cell is converged to about 0.3% by its stress, with any steps made between relaxations in fixed cells.", "The space group and the ground state are the bulk crystal's, as are the sizes of the errors in the later notes, though their warnings about the method hold for the layer too."], "values": {"exfoliation_energy_meV_per_Å2": 25.7, "exfoliation_energy_meV_per_atom": 60, "layer_band_gap_eV": 0.0, "layer_states_at_fermi_level_per_eV_per_atom": 0.23, "layer_work_function_eV": 4.64, "layer_magnetic_order": "none", "layer_thickness_between_outermost_nuclei_Å": 6.93, "layer_strain_when_freed_percent": -0.2, "layer_spacing_in_the_crystal_Å": 10.02, "shortest_contact_between_layers_Å": 4.09}, "structure": {"free_layer": {"layer_group_in_its_standard_setting": "p-4m2", "cell": {"a": 3.728, "b": 3.728, "gamma": 90.0}, "columns": ["element", "x", "y", "height_Å"], "atoms": [["Zr", 0.5, 0.0, -2.079], ["Zr", 0.0, 0.5, 2.079], ["Si", 0.0, 0.0, 0.0], ["As", 0.5, 0.5, 0.0], ["Te", 0.0, 0.5, -3.467], ["Te", 0.5, 0.0, 3.467]], "relaxed_in": "r²SCAN+rVV10"}, "bulk_crystal": {"cell": {"a": 3.735, "c": 10.018}, "sites": [["Zr", "2g", 0, 0.5, 0.2072], ["Si", "1a", 0, 0, 0], ["As", "1b", 0.5, 0.5, 0], ["Te", "2g", 0, 0.5, 0.6559]], "relaxed_in": "r²SCAN+rVV10", "starting_structure": "a calculated one from the Materials Project"}}, "ground_state": {"method": "r²SCAN+rVV10", "program": "dft", "energy_above_hull_meV_per_atom": 14, "magnetic_order": "none"}, "run_times": {"this_property": ["r²SCAN+rVV10 single point, 5 runs (6 atoms): from 9 s (225 k-points, cell with vacuum) to 29 s (225 k-points, spin-polarised, cell with vacuum) on 4 vCPUs (AMD EPYC), summing to 81 s.", "r²SCAN+rVV10 single point (6 atoms, 1,575 k-points): 21 s on 16 vCPUs (AMD EPYC).", "r²SCAN+rVV10 relaxation in a fixed cell, 3 runs (6 atoms, 225 k-points, cell with vacuum, 5 steps): 10 to 11 s each on 16 vCPUs (AMD EPYC), summing to 31 s.", "r²SCAN+rVV10 single point with band energies (6 atoms, 225 k-points, bands at 100 k-points, cell with vacuum): 13 s on 16 vCPUs (AMD EPYC).", "Together these used 23 vCPU-minutes."]}}